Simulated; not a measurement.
{"formula": "Dy6Ni2Sn", "space_group": "Immm", "property": "electric field gradients and quadrupole couplings", "method": {"name": "r²SCAN", "program": "our DFT code", "known_error": "In our tests on 74 crystals, 83 quadrupole couplings of various elements lay typically 10% from the measured ones, and within 25% four times in five, though small ones can be far off."}, "notes": ["The gradients are for atoms at rest. Vzz is the tensor's principal value of largest size. A coupling is the size of eQVzz/h, for the isotope's tabulated quadrupole moment Q (Stone, IAEA, INDC(NDS)-0833, 2021). A site's number counts its element's sites in the structure's order.", "Spin–orbit coupling is left out, which can move the gradients at and beside Sn. In our tests it moved some heavy elements' by next to nothing, and Bi's in Bi₂Se₃ by over half.", "In our tests on five metals of lanthanides with 4f in the core, each relaxed in both codes, our DFT code's and VASP's gradients at atoms other than the lanthanide and Pt differed by up to a quarter, and small ones and their asymmetries by more.", "Any hyperfine field from the 4f moments of Dy is left out.", "The remaining notes are on the crystal's structure and ground state.", "Dy is calculated as trivalent, with its 4f electrons held in the core, so their moment and levels are left out. Its PAW file is pslibrary's, regenerated with an added f projector that was set by agreement with VASP.", "The ground state's values with spin–orbit coupling are our DFT code's without it, plus the changes that VASP finds in r²SCAN, since our DFT code can't add it with our PAW files that hold 4f electrons in the core."], "caution": "Some of these results are doubtful; see the notes after them.", "structure": {"cell": {"a": 9.252, "b": 9.707, "c": 10.083}, "sites": [["Dy", "8l", 0, 0.2945, 0.2292], ["Dy", "8m", 0.1907, 0, 0.1739], ["Dy", "8n", 0.2949, 0.319, 0], ["Ni", "4g", 0, 0.1461, 0], ["Ni", "4i", 0, 0, 0.3753], ["Sn", "2b", 0, 0.5, 0.5], ["Sn", "2d", 0.5, 0, 0.5]], "relaxed_in": "r²SCAN", "starting_structure": "a calculated one from the Materials Project"}, "values": {"sites": {"Dy1": {"Vzz_1e21_V_per_m2": null}, "Dy2": {"Vzz_1e21_V_per_m2": null}, "Dy3": {"Vzz_1e21_V_per_m2": null}, "Ni1": {"Vzz_1e21_V_per_m2": 6.25, "asymmetry": 0.85, "Vzz_axis": "along c", "isotope": "61Ni", "quadrupole_coupling_size_MHz": 24.5, "highest_NQR_line_MHz": 13.6}, "Ni2": {"Vzz_1e21_V_per_m2": -6.51, "asymmetry": 0.86, "Vzz_axis": "along b", "isotope": "61Ni", "quadrupole_coupling_size_MHz": 25.5, "highest_NQR_line_MHz": 14.2}, "Sn1": {"Vzz_1e21_V_per_m2": 5.43, "asymmetry": 0.48}, "Sn2": {"Vzz_1e21_V_per_m2": 4.14, "asymmetry": 0.88}}}, "ground_state": {"method": "r²SCAN", "program": "our DFT code", "energy_above_hull_meV_per_atom": 37, "magnetic_order_without_4f_moments": "none"}, "notes_on_the_results": {"notes": ["In 10²¹ V/m², Vzz comes out as −9.4 (asymmetry 0.83) at Dy1, −1.85 (asymmetry 0.13) at Dy2 and −17.8 (asymmetry 0.37) at Dy3. That isn't given as a value, since the 4f electrons are frozen as a round shell, which leaves out their own gradient.", "By Löwdin's projections, Ni1's d orbitals hold 8.85 electrons, and dxy + dx²−y² − (dxz + dyz)/2 − dz² is +0.04, with z along the axis of Vzz; Ni2's d orbitals hold 8.86 electrons, and dxy + dx²−y² − (dxz + dyz)/2 − dz² is −0.01, with z along the axis of Vzz. These counts move charge from anions to cations, so they compare only between sites with like neighbours, and to about 0.03 electron. A positive imbalance makes Vzz more positive, but uneven p orbitals, which aren't counted, often outweigh it.", "The gradient at Ni1 and Ni2 is less sure than the known error says. In our repeats of gradients over 0.3 × 10²¹ V/m² that passed our other checks, our DFT code's and VASP's sizes differed by over a quarter at 17 of 48 sites of Ni and 12 of 44 of Ir, against 4% of all others.", "At Sn1 and Sn2, a coarser mesh of k-points may change the gradient by up to a quarter, or by 0.04 × 10²¹ V/m² where it is small.", "Where the asymmetry is near 1, Vzz's sign and axis say little."]}, "run_times": {"this_property": ["Our DFT code, r²SCAN single point with electric field gradients, 2 runs (18 atoms): 29 s (6×6×6 k-mesh) and 45 s (500 k-points) on 16 vCPUs (AMD EPYC).", "Our DFT code, r²SCAN single point (18 atoms, 6×6×6 k-mesh): 30 s on 16 vCPUs (AMD EPYC).", "Together these used 28 vCPU-minutes."]}}